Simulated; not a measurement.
{"formula": "Tm6UO12", "space_group": "R-3", "property": "point defect", "of": {"defect": "Zr on Tm's site"}, "method": {"name": "r²SCAN supercell at one k-point, searched from several starting structures in PBEsol, corrected for its size, and set against HSE06's band edges", "program": "VASP 6.6.1, with our DFT code for the band edges and the permittivity, and pydefect 0.10.1 for the correction"}, "notes": ["Charges from +1 to −1 were calculated, in a supercell of 76 atoms whose images lie 9.8 Å apart. There, at one mean-value k-point, away from Γ, VASP relaxed ten defect structures with PBEsol, and then, with r²SCAN, the best at each charge that the defect held. A relaxation stops, often at its first step in the second functional, once it is predicted to gain under 4 meV more in the first or 8 meV in the second, and that gain is counted. One that runs out of steps may have up to 50 meV left. The size correction (after Kumagai and Oba) uses a static permittivity of 13.9 to 15.1 by axis.", "The remaining notes are on the crystal's structure and ground state.", "Tm is calculated as trivalent, with its 4f electrons held in the core, so their moment and levels are left out. Its PAW file is pslibrary's, regenerated with an added f projector that was set by agreement with VASP.", "Tm's empty 4f level may really lie below the conduction band, and narrow the gap.", "Where empty 5f levels set the gap, that in r²SCAN can be far narrower than a hybrid functional's, and we haven't tested it against measurement.", "With spin–orbit coupling a gap in r²SCAN is usually too narrow, so it needn't be nearer the real one than the gap without.", "The ground state's values with spin–orbit coupling are our DFT code's without it, plus the changes that VASP finds in r²SCAN, since our DFT code can't add it with our PAW files that hold 4f electrons in the core."], "caution": "Some of these results are doubtful; see the notes after them.", "structure": {"cell": {"a": 9.787, "c": 9.18}, "sites": [["Tm", "18f", 0.0356, 0.2499, 0.6403], ["U", "3a", 0, 0, 0], ["O", "18f", 0.029, 0.2187, 0.3964], ["O", "18f", 0.0331, 0.1976, 0.8851]], "relaxed_in": "r²SCAN", "starting_structure": "a calculated one from the Open Quantum Materials Database"}, "values": {"host_band_gap_eV": 3.72, "stable_charges": [1, 0], "further_charges_may_be_stable": true, "transition_levels": [{"charges": "+1/0", "above_valence_band_eV": 2.68, "below_conduction_band_eV": 1.04, "kind": "electron localised at the defect"}], "formation_energy_with_fermi_level_at_valence_band_top_eV": {"+1": -2.95, "0": -0.27}, "formation_energy_with_fermi_level_in_mid_gap_eV": -1.09, "growth_for_these_energies": {"favours_the_defect": "most", "chemical_potentials_from_elements_at_0_K_eV": {"Zr": -5.05, "Tm": -5.27}, "in_equilibrium_with": ["solid Tm₂O₃ from the Materials Project", "solid TmUO₄ (structure by analogy)", "solid Tm₄Zr₃O₁₂ from the Materials Project"]}, "unpaired_electrons_outside_4f_shells": {"+1": 0, "0": 1}, "capture_of_a_carrier": {"charge_before": 0, "captures": "hole", "zero_phonon_line_eV": 2.68, "relaxation_energy_eV": 0.68, "mean_phonon_energy_meV": 76, "huang_rhys_factor": 8.9, "classical_barrier_to_nonradiative_capture_eV": 1.48, "emission_peak_if_radiative_eV": 2.0, "emission_width_at_300_K_eV": 0.56}}, "ground_state": {"method": "r²SCAN", "program": "our DFT code", "energy_above_hull_meV_per_atom": 0, "magnetic_order_without_4f_moments": "none"}, "notes_on_the_results": {"notes": ["Its formation energy is below zero at every Fermi level, so either the crystal takes up this defect in bulk, or a competing phase that would limit it isn't listed.", "Aligned by the mean electrostatic potential, HSE06's valence-band top lies 0.73 eV below r²SCAN's, and its conduction-band bottom 0.88 eV above r²SCAN's, whose gap is 2.11 eV with the supercell's settings. These values leave out spin–orbit coupling, which narrows the ground state's gap by 0.18 eV. The 4f electrons of Tm are held in the core, so any band edge, level or trapping that they would bring is left out. Unless it is said below, a deep level stays put while those edges move, so its depth changes by that edge's shift.", "At the level (+1/0) the electron is localised on a single U (one with 6 O neighbours). Its energy is taken from the orbital that it fills, in the distorted cell with that orbital empty, since r²SCAN would spread it out, and moves with the conduction-band bottom from r²SCAN to HSE06. It isn't known whether the defect can turn negative, since no starting structure put a second electron into the first one's distortion.", "At a charge of +1, it has 6 O at 2.07 to 2.22 Å, where Tm had 6 O at 2.17 to 2.30 Å. At a charge of 0 the defect has the localised electron. 99% of its orbital is on one U. The U's 6 bonds to O, of 2.06 to 2.13 Å, lengthen by 0.05 Å.", "At a charge of 0 the defect can capture a hole from the valence-band top, which frees 2.68 eV. The atoms then move, by 1.3 amu^½ Å in mass-weighted distance, and give 0.68 eV to phonons, so the emission peaks at 2.00 eV. Of that relaxation, 0.30 eV is the correction for the cell's size, mostly for the ions' polarisation beyond it. The motion and its forces are only those within the cell. By the forces that set off that motion, the phonons' mean energy is 76 meV, and so the Huang–Rhys factor is 8.9. That makes the band 0.53 eV wide at half its height in the cold, and 0.56 eV at 300 K. The two states' parabolas cross 1.5 eV up, which is the classical barrier to capture without light. Any error in HSE06's gap passes into these energies. Stiff modes rule the phonons' mean energy, so the Huang–Rhys factor is a lower bound. This isn't the light of a transition within Zr's own d or f shells, which wasn't calculated. The hole is taken from its band's edge, though by this method it first traps itself in this crystal, by 0.65 eV, which would lower the zero-phonon line by as much. In our tests in GaN, this method's emission peaks were 0.15 to 0.9 eV too low.", "Where Zr has a partly filled d or f shell, its levels are less sure, since r²SCAN misplaces such a shell. Much of the conduction-band bottom lies on U, whose 5f levels r²SCAN misplaces, so the defect's levels are less sure than usual. At a charge of −1 the extra electrons spread widely from each of the search's usual starting structures that settled in PBEsol, whose conduction band lies too low. A DX centre isn't ruled out.", "By this method an electron also traps itself in the perfect crystal, by 0.74 eV, so no more than the rest of its depth binds it to the defect.", "O₂ is taken as no richer than at 1000 K and 1 bar, and all else is at 0 K. With the Fermi level less than 2.95 eV above the valence-band top its energy is below zero, so it would form until it had pushed the Fermi level back.", "Only the nearest neighbours are listed, so longer bonds may be left out. HSE06 often makes so wide a gap too narrow, by a few tenths of an eV or, in the widest, by over 2 eV, so levels may lie further from one edge or both than is given, and one just inside the true gap may be missed. The edges' error also passes into the formation energies of charged states, and of those with a shallow or localised carrier.", "The remaining notes are on the crystal's structure and ground state.", "The ground state's band edges weren't searched for again with spin–orbit coupling, so its gap with that may be too wide."], "on_the_method": {"known_error": "Twenty donors' levels were 0.15 eV from measured ones on average, but the seven deeper than 0.1 eV were 0.4 off and the worst 1.4; formation energies were 0.5 eV off for Schottky and Frenkel pairs, nearly all in halides, and a like calculation of neutral oxygen vacancies was 0.8 eV off."}}, "run_times": {"this_property": ["Our DFT code, r²SCAN single point (19 atoms, 54 k-points): 11 s on 4 vCPUs (AMD EPYC).", "Our DFT code, HSE06 single point with band energies (19 atoms, 54 k-points, bands at 1 k-point): 93 s on 16 vCPUs (AMD EPYC).", "Our DFT code, r²SCAN single point with band energies (19 atoms, 100 k-points, bands at 4 k-points): 16 s on 4 vCPUs (AMD EPYC).", "Our DFT code, r²SCAN DFPT Γ-point phonons, permittivity and Born charges with their ground state (19 atoms, 81 k-points, 200-point k-mesh for the field's response in a reduced basis): 10 min on 16 vCPUs (AMD EPYC).", "pydefect, finite-size charge corrections, 17 runs: 2 to 3 s each on 4 vCPUs, summing to 36 s.", "Its runs, timed or not, include those on the perfect crystal, and any on an element, but not those behind its hull of competing phases."]}}